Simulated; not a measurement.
{"formula": "Rb2Mg5As4", "space_group": "Cmcm", "property": "point defect", "of": {"defect": "Ge on As's site", "site": ["As", "8f", 0, 0.2726, 0.0964]}, "method": {"name": "DD-RSH-CAM supercell at one k-point, with the atoms held where r²SCAN+rVV10 left them after a search in PBEsol, and corrected for its size", "program": "VASP 6.6.1, with our DFT code for the band gap and the permittivities, and pydefect 0.10.1 for the correction", "known_error": "Four deep acceptors' levels were 0.4 to 1.2 eV deeper than measured."}, "notes": ["Each charge's spin was chosen at a k-point that splits degenerate levels, and in PBEsol unless another came close there, so a higher one may be the true one. Only the nearest neighbours are listed, so longer bonds may be left out.", "The remaining notes are on the crystal's structure and ground state.", "The gap in r²SCAN+rVV10 is typically 20 to 30% too narrow, by our tests."], "caution": "Some of these results are doubtful; see the notes after them.", "values": {"host_band_gap_eV": 2.42, "stable_charges": [1, 0, -1], "transition_levels": [{"charges": "+1/0", "above_valence_band_eV": 0.47, "below_conduction_band_eV": 1.94}, {"charges": "0/-1", "above_valence_band_eV": 0.98, "below_conduction_band_eV": 1.43}]}, "structure": {"cell": {"a": 12.218, "b": 7.332, "c": 12.309}, "sites": [["Rb", "8e", 0.2123, 0, 0], ["Mg", "4c", 0, 0.0061, 0.25], ["Mg", "8f", 0, 0.3588, 0.6093], ["Mg", "8g", 0.1441, 0.3741, 0.25], ["As", "8f", 0, 0.2726, 0.0964], ["As", "8g", 0.1567, 0.7452, 0.25]], "relaxed_in": "r²SCAN+rVV10", "starting_structure": "a guess, made by putting other elements into another crystal's structure, and relaxing or resizing it with learned potentials"}, "ground_state": {"method": "r²SCAN+rVV10", "program": "our DFT code", "energy_above_hull_meV_per_atom": 0, "magnetic_order": "none"}, "notes_on_the_results": {"notes": ["Charges from +1 to −1 were calculated, in a supercell of 66 atoms whose images lie 12.2 Å apart. There, at one mean-value k-point, away from Γ, VASP relaxed ten defect structures with PBEsol, and then, with r²SCAN+rVV10, the best at each charge that the defect held. A relaxation stops, often at its first step in the second functional, once it is predicted to gain under 4 meV more in the first or 8 meV in the second, and that gain is counted. One that runs out of steps may have up to 50 meV left. The size correction (after Kumagai and Oba) uses a static permittivity of 11.1 to 12.8 by axis. Of two sites it is on the one that is lowest at a charge of −1, by 0.02 eV in PBEsol. Its other charges were started only there, and on another site its levels may differ.", "VASP then ran DD-RSH-CAM on three of the defect's structures and on the perfect cell, with the atoms held. Those are the states that were stable in r²SCAN or might become so, and the hybrid hasn't tested any other charge. The valence-band top is the perfect cell's highest level, moved by r²SCAN's step from its k-point to the true top, and the gap of 2.4 eV is DD-RSH-CAM's by our DFT code. DD-RSH-CAM's share of exact exchange falls from 100% at short range to 14% at long range, which is the inverse of the crystal's electronic permittivity, and is half way between at 0.4 Å.", "As the Fermi level rises through the gap, the defect's charge goes from +1 to 0, then −1. (+1/0) lies 0.47 eV above the valence-band top and 1.94 eV below the conduction-band bottom. (0/−1) lies 0.98 eV above the valence-band top and 1.43 eV below the conduction-band bottom.", "Counting from the valence-band top, the study from r²SCAN+rVV10's energies, in HSE06's gap of 2.1 eV, has (+1/0) at 0.31 eV; (0/−1) at 0.84 eV. That puts (+1/0) 1.79 eV and (0/−1) 1.27 eV below HSE06's conduction-band bottom.", "At a charge of −1, it has 5 Mg at 2.57 to 2.69 Å and 2 Rb at 3.43 Å, where As had 5 Mg at 2.61 to 2.72 Å and 2 Rb at 3.48 Å. At a charge of 0, with one unpaired electron and 56% of the atoms' spin on one Ge, it has 5 Mg at 2.61 to 2.77 Å and 2 Rb at 3.47 Å, where As had 5 Mg at 2.61 to 2.72 Å and 2 Rb at 3.48 Å. At a charge of +1, with two unpaired electrons and 54% of the atoms' spin on one Ge, it has 5 Mg at 2.72 to 2.83 Å and 2 Rb at 3.52 Å, where As had 5 Mg at 2.61 to 2.72 Å and 2 Rb at 3.48 Å."]}, "run_times": {"this_property": ["Our DFT code, r²SCAN DFPT permittivity and Born charges with their ground state (22 atoms, 32 k-points, further k-points of its own for the field's response): 2.7 min on 16 vCPUs (Intel Xeon).", "Our DFT code, RPA@r²SCAN dielectric matrix at one q-point with its ground state (22 atoms, 3 k-points, 2,300 empty bands, 100 eV screening cutoff): 7.8 min on 16 vCPUs (Intel Xeon).", "Our DFT code, DD-RSH-CAM single point (22 atoms, 24 k-points): 2.8 min on 32 vCPUs (Intel Xeon).", "Our DFT code, DD-RSH-CAM's screened stand-in single point with band energies (22 atoms, 24 k-points, bands at 2 k-points): 3.4 min on 32 vCPUs (Intel Xeon).", "Our DFT code, r²SCAN single point (22 atoms, 16 k-points): 16 s on 4 vCPUs (Intel Xeon).", "Our DFT code, r²SCAN single point (22 atoms, 81 k-points): 9 s on 16 vCPUs (AMD EPYC).", "Our DFT code, r²SCAN single point with band energies, 2 runs (22 atoms, 16 k-points): 6 s (bands at 17 k-points) and 18 s (bands at 43 k-points) on 16 vCPUs.", "Our DFT code, r²SCAN single point with band energies, 2 runs (22 atoms): 28 s (16 k-points, bands at 8 k-points) and 37 s (32 k-points, bands at 4 k-points) on 4 vCPUs (Intel Xeon).", "Our DFT code, HSE06 single point with band energies (22 atoms, 24 k-points, bands at 1 k-point): 1.9 min on 32 vCPUs (Intel Xeon).", "Our DFT code, r²SCAN DFPT Γ-point phonons, permittivity and Born charges with their ground state (22 atoms, 32 k-points, further k-points of its own for the field's response): 2.5 min on 16 vCPUs (AMD EPYC).", "pydefect, finite-size charge corrections, 12 runs: 2 to 3 s each on 4 vCPUs, summing to 29 s.", "Its runs, timed or not, include those on the perfect crystal, and the semilocal search for the defect's structures."]}}